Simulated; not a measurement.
{"material": "amorphous SiO₂/largely crystalline HfO₂ with an oxide layer of 75% Te and 25% La", "family": "dipole layers between amorphous silica and largely crystalline hafnia", "design": {"dopant": "Te", "codopant": "La", "share": 25}, "added_cations_1e14_per_cm2": {"La": 1.81, "Te": 5.44}, "method": "Learned potentials made this structure. NEP89 quenched the two films, and PET-MAD relaxed them, and then, with every mass set to 25 u, melted the middle of the stack at 5000 K, held it at 3200 K for 4.5 ps, cooled it to 1400 K in 9 ps and then to 100 K, and relaxed it. r²SCAN at 500 eV (PAW, Γ point, dipole correction) then relaxed it for up to 12 steps, towards 0.12 eV/Å. Atoms tagged 0 stayed where the potentials put them, and those tagged 2 moved as one body. The undoped stacks' and crystalline oxides' values were calculated beforehand in the DFT code, with the same PAW files. A threshold shift is the vacuum step of a blank, which is the same stack with a layer of HfO₂, less this stack's.", "check_against_measurements": "This method missed its check: for six elements, differences between mean shifts were 0.32 V off, where 0.25 was allowed and predicting no change gives 0.44. That supports a large change's direction, and not its size. The other quantities are unchecked. No measured shift was compared for Te.", "limits": "There is no silicon channel, gate metal or fixed charge, and the layer was put at the interface by hand. The potentials have no explicit long-range electrostatics. PET-MAD's energies favour large dipoles more than r²SCAN's do, so it probably exaggerates differences between layers. The slab's free faces can set its gap. The melt's height is fixed by an assumed volume for each oxide, which the added thickness mostly repeats.", "note": "This is one small glass. Its step scatters from glass to glass by 0.6 to 1.2 V, depending on the layer, so only the mean of many is a prediction. A state's shares are as the DFT code divides it among the atoms, and another division would give other shares.", "zero_of_the_shifts": "The blank only adds HfO₂ to HfO₂, which should shift nothing, yet its vacuum step lies 0.26 ± 0.05 V from that of the stack with no layer, for an unknown cause. So the zero of these shifts is unsure by about that much, and those from the blank were mostly more negative than the measured ones.", "threshold_shift_of_all_cells_V": {"mean": -0.716, "standard_error": 0.081, "cells": 128, "mean_from_the_stack_with_no_layer": -0.451}, "r2SCAN": {"vacuum_step_hafnia_less_silica_eV": -2.179, "slab_gap_eV": 2.135, "highest_filled_state_shares": {"O": 0.95, "Si": 0.05, "Hf": 0.0, "Te": 0.0, "La": 0.0}, "lowest_empty_state_shares": {"O": 0.41, "Si": 0.0, "Hf": 0.06, "Te": 0.51, "La": 0.02}, "threshold_shift_V": 1.211, "largest_force_left_eV_per_angstrom": 0.811, "dopants": {"La": {"effective_coordination_number": 5.66, "oxygen_bond_angstrom": 2.434, "share_of_its_oxygens_on_Si": 0.36, "share_of_its_oxygens_on_Hf": 0.55}, "Te": {"effective_coordination_number": 3.14, "oxygen_bond_angstrom": 1.913, "share_of_its_oxygens_on_Si": 0.47, "share_of_its_oxygens_on_Hf": 0.47}}, "Si_O_Si_bridges": 42, "oxygens_on_one_Si": 13, "O_O_bonds": 0}, "structure_from_the_learned_potentials": {"cell_angstrom": [10.5, 10.5, 30.0], "elements": "O O O Si O O Si O O Si Si Si O O Si Si O Si O Si O Si Si Si O O Si O Si O O O Si Si O O Si O O Si O O Si O O O O O O O O O O Si O Si Si O O Si O O O O O O O O Si O O O O Hf Hf O O O O O O O O Hf Hf O O Hf O O O Hf O O O O Hf Hf O O O O Hf O Hf O O O Hf O Hf Hf O O O O O Hf Hf Hf O O O Hf Hf O O Hf O Hf O O O Hf O Hf O O O O Hf O Hf O O Te O O O La Te O Te O O Te O O O O O O O Te Te O La", "tags": "01101111001111000100001000001101110101111011110100001100111001111000101021211221222121121211111111222211122221221211122112212211122222112112221111111111111111111111111", "positions_angstrom": [[9.99, 1.163, 5.479], [5.706, 1.536, 10.261], [4.326, 9.684, 12.969], [6.334, 0.602, 7.268], [0.057, 8.742, 9.374], [5.818, 5.262, 12.22], [6.883, 4.06, 12.104], [3.268, 0.933, 9.225], [8.33, 4.993, 7.971], [7.31, 4.896, 9.235], [10.068, 2.14, 9.407], [5.314, 7.067, 9.724], [7.526, 10.412, 11.351], [10.295, 3.556, 10.149], [10.016, 8.405, 7.859], [2.273, 7.023, 7.089], [2.165, 5.665, 6.19], [6.011, 6.842, 12.466], [5.89, 4.426, 8.555], [10.462, 2.546, 6.268], [2.137, 4.033, 8.26], [7.879, 7.685, 6.045], [9.584, 4.796, 13.675], [8.198, 4.75, 6.354], [9.816, 9.944, 7.358], [5.176, 10.099, 6.716], [4.969, 8.501, 6.938], [7.59, 0.715, 6.25], [4.06, 1.926, 10.262], [6.85, 6.46, 9.558], [8.616, 7.689, 7.483], [6.231, 2.698, 12.554], [0.323, 4.784, 11.061], [9.195, 7.083, 12.208], [2.608, 6.528, 8.614], [7.576, 4.102, 10.604], [9.007, 10.452, 6.033], [9.798, 6.095, 11.062], [0.218, 4.245, 12.635], [7.161, 0.857, 10.012], [9.683, 0.785, 12.426], [3.49, 7.952, 6.494], [5.339, 7.202, 15.626], [7.605, 7.183, 12.378], [8.516, 1.727, 9.711], [3.708, 3.462, 10.102], [8.546, 9.016, 5.282], [8.113, 4.435, 13.128], [6.987, 0.029, 8.633], [0.841, 7.789, 7.138], [8.214, 6.169, 5.511], [1.482, 3.083, 5.907], [4.327, 5.818, 9.926], [3.109, 10.298, 12.19], [6.249, 7.796, 6.2], [5.566, 3.624, 7.156], [2.94, 4.998, 9.469], [5.536, 7.04, 14.017], [0.583, 1.001, 10.058], [2.477, 4.132, 6.675], [10.492, 2.224, 7.85], [5.92, 6.046, 16.635], [5.343, 7.71, 11.262], [2.374, 9.486, 10.944], [4.643, 7.377, 18.738], [5.664, 2.043, 7.468], [4.088, 3.887, 6.528], [4.992, 8.235, 8.527], [8.737, 9.969, 12.367], [6.736, 4.058, 6.107], [1.804, 5.17, 10.683], [9.41, 3.754, 5.924], [3.57, 0.56, 22.705], [8.796, 0.474, 20.533], [2.158, 5.816, 23.19], [7.979, 9.769, 13.839], [4.861, 9.479, 20.424], [8.778, 2.318, 24.669], [8.78, 9.314, 24.67], [10.067, 9.362, 20.97], [1.042, 0.567, 22.904], [6.294, 4.068, 22.905], [0.721, 9.318, 24.716], [8.747, 7.685, 20.566], [10.074, 0.566, 24.296], [9.683, 4.113, 15.128], [0.997, 1.868, 17.501], [2.159, 9.316, 23.19], [7.454, 7.379, 18.977], [8.779, 5.818, 24.672], [0.149, 1.252, 14.984], [8.819, 3.976, 20.591], [4.922, 2.317, 20.735], [6.106, 2.478, 17.106], [8.133, 5.827, 21.118], [5.099, 5.824, 20.723], [4.033, 7.611, 20.637], [6.036, 5.863, 18.688], [8.822, 7.561, 22.712], [3.528, 9.314, 24.663], [8.822, 0.562, 22.713], [0.72, 2.318, 24.717], [9.96, 0.8, 16.847], [7.577, 9.283, 21.05], [0.959, 9.307, 19.539], [6.294, 0.569, 22.904], [3.569, 4.064, 22.706], [1.041, 4.066, 22.902], [4.822, 7.566, 24.291], [4.562, 1.037, 18.511], [7.41, 9.318, 23.197], [2.157, 2.318, 23.189], [2.407, 9.043, 20.992], [5.968, 2.317, 24.718], [2.464, 6.014, 20.756], [10.21, 9.25, 15.969], [7.464, 4.195, 19.112], [4.821, 0.566, 24.29], [10.074, 4.066, 24.296], [1.136, 2.445, 19.364], [2.423, 2.456, 21.08], [1.044, 7.566, 22.903], [6.295, 7.568, 22.906], [3.825, 4.123, 20.546], [4.822, 4.066, 24.29], [5.969, 5.816, 24.718], [2.001, 8.678, 17.823], [6.339, 2.47, 19.271], [0.052, 7.329, 19.515], [7.409, 2.318, 23.196], [3.527, 2.315, 24.66], [3.529, 5.818, 24.661], [0.722, 5.816, 24.716], [10.074, 7.566, 24.295], [7.316, 0.71, 19.156], [1.27, 5.757, 19.063], [3.571, 7.562, 22.705], [2.029, 0.565, 19.506], [4.956, 4.07, 18.84], [8.819, 4.065, 22.713], [7.409, 5.817, 23.198], [5.968, 9.319, 24.717], [3.712, 0.626, 20.583], [10.407, 4.418, 19.413], [3.545, 1.333, 11.756], [0.73, 1.499, 13.273], [9.743, 6.44, 13.64], [1.833, 10.459, 13.27], [6.078, 8.604, 16.006], [5.852, 0.805, 13.647], [8.394, 8.756, 15.542], [9.624, 8.65, 12.085], [1.712, 10.126, 9.271], [10.022, 2.162, 20.523], [7.714, 1.945, 14.788], [7.921, 3.384, 15.897], [9.95, 10.486, 18.752], [7.586, 2.367, 21.053], [1.449, 6.148, 17.09], [8.832, 2.428, 17.24], [3.724, 7.316, 15.936], [4.365, 1.011, 15.556], [2.414, 4.027, 19.04], [4.218, 2.189, 16.96], [1.892, 7.749, 16.194], [7.978, 10.183, 16.676], [6.139, 9.391, 18.312]]}, "structure_after_r2SCAN": {"cell_angstrom": [10.5, 10.5, 30.0], "elements": "O O O Si O O Si O O Si Si Si O O Si Si O Si O Si O Si Si Si O O Si O Si O O O Si Si O O Si O O Si O O Si O O O O O O O O O O Si O Si Si O O Si O O O O O O O O Si O O O O Hf Hf O O O O O O O O Hf Hf O O Hf O O O Hf O O O O Hf Hf O O O O Hf O Hf O O O Hf O Hf Hf O O O O O Hf Hf Hf O O O Hf Hf O O Hf O Hf O O O Hf O Hf O O O O Hf O Hf O O Te O O O La Te O Te O O Te O O O O O O O Te Te O La", "tags": "01101111001111000100001000001101110101111011110100001100111001111000101021211221222121121211111111222211122221221211122112212211122222112112221111111111111111111111111", "positions_angstrom": [[9.99, 1.163, 5.479], [5.739, 1.643, 10.258], [4.276, 9.796, 12.988], [6.334, 0.602, 7.268], [0.079, 8.755, 9.365], [5.907, 5.432, 12.251], [6.968, 4.221, 12.15], [3.297, 0.966, 9.177], [8.33, 4.993, 7.971], [7.31, 4.896, 9.235], [10.08, 2.196, 9.405], [5.329, 7.081, 9.685], [7.544, 10.559, 11.331], [10.311, 3.596, 10.199], [10.016, 8.405, 7.859], [2.273, 7.023, 7.089], [2.165, 5.665, 6.19], [6.106, 7.035, 12.342], [5.89, 4.426, 8.555], [10.462, 2.546, 6.268], [2.137, 4.033, 8.26], [7.879, 7.685, 6.045], [9.693, 5.177, 13.628], [8.198, 4.75, 6.354], [9.816, 9.944, 7.358], [5.176, 10.099, 6.716], [4.969, 8.501, 6.938], [7.59, 0.715, 6.25], [4.084, 1.972, 10.2], [6.861, 6.464, 9.541], [8.616, 7.689, 7.483], [6.373, 2.873, 12.733], [0.343, 4.901, 11.019], [9.282, 7.333, 12.02], [2.608, 6.528, 8.614], [7.597, 4.151, 10.63], [9.007, 10.452, 6.033], [9.852, 6.235, 10.942], [0.275, 4.472, 12.635], [7.171, 0.932, 9.967], [9.679, 1.054, 12.423], [3.49, 7.952, 6.494], [5.279, 7.9, 15.322], [7.688, 7.384, 12.175], [8.512, 1.81, 9.641], [3.718, 3.501, 10.071], [8.546, 9.016, 5.282], [8.228, 4.707, 13.106], [6.987, 0.029, 8.633], [0.841, 7.789, 7.138], [8.214, 6.169, 5.511], [1.482, 3.083, 5.907], [4.349, 5.84, 9.917], [3.091, 10.381, 12.133], [6.249, 7.796, 6.2], [5.566, 3.624, 7.156], [2.963, 5.016, 9.455], [5.617, 7.413, 13.826], [0.582, 1.037, 10.06], [2.477, 4.132, 6.675], [10.492, 2.224, 7.85], [5.878, 6.871, 16.42], [5.358, 7.83, 11.153], [2.419, 9.537, 10.882], [4.531, 8.371, 18.328], [5.664, 2.043, 7.468], [4.088, 3.887, 6.528], [4.992, 8.235, 8.527], [8.806, 10.202, 12.309], [6.736, 4.058, 6.107], [1.847, 5.204, 10.675], [9.41, 3.754, 5.924], [3.365, 1.6, 22.223], [8.585, 1.494, 20.029], [1.953, 6.856, 22.708], [8.051, 9.993, 13.768], [4.627, 10.494, 19.978], [8.574, 3.358, 24.188], [8.575, 10.354, 24.189], [9.884, 10.401, 20.503], [0.838, 1.607, 22.423], [6.089, 5.108, 22.423], [0.516, 10.357, 24.235], [8.568, 8.72, 20.091], [9.869, 1.606, 23.815], [9.698, 4.77, 15.182], [0.685, 2.894, 17.022], [1.954, 10.356, 22.708], [7.318, 8.437, 18.496], [8.574, 6.858, 24.19], [0.503, 2.01, 14.64], [8.628, 4.986, 20.122], [4.711, 3.319, 20.29], [5.872, 3.325, 16.616], [7.866, 6.857, 20.613], [4.861, 6.836, 20.328], [3.79, 8.635, 20.161], [5.937, 6.846, 18.43], [8.617, 8.601, 22.231], [3.324, 10.354, 24.181], [8.617, 1.602, 22.232], [0.515, 3.357, 24.236], [9.712, 1.764, 16.298], [7.394, 10.297, 20.592], [0.742, 10.344, 19.048], [6.09, 1.609, 22.423], [3.364, 5.104, 22.225], [0.836, 5.106, 22.42], [4.617, 8.606, 23.81], [4.302, 2.038, 18.107], [7.205, 10.357, 22.716], [1.952, 3.357, 22.708], [2.186, 10.121, 20.532], [5.763, 3.357, 24.236], [2.234, 7.06, 20.243], [10.138, 10.116, 15.73], [7.271, 5.192, 18.664], [4.616, 1.605, 23.808], [9.869, 5.106, 23.814], [0.881, 3.48, 18.857], [2.2, 3.486, 20.593], [0.839, 8.606, 22.422], [6.09, 8.608, 22.425], [3.6, 5.114, 20.058], [4.617, 5.106, 23.809], [5.764, 6.856, 24.237], [2.017, 9.52, 17.534], [6.129, 3.462, 18.816], [-0.15, 8.355, 19.025], [7.204, 3.358, 22.715], [3.322, 3.354, 24.179], [3.324, 6.858, 24.18], [0.517, 6.855, 24.235], [9.869, 8.606, 23.814], [7.01, 1.654, 18.76], [1.069, 6.784, 18.554], [3.366, 8.602, 22.224], [1.801, 1.605, 18.998], [4.776, 5.066, 18.417], [8.614, 5.105, 22.232], [7.204, 6.857, 22.717], [5.764, 10.359, 24.236], [3.465, 1.637, 20.114], [10.205, 5.466, 18.967], [3.585, 1.396, 11.699], [0.875, 1.801, 12.885], [9.864, 6.792, 13.463], [1.772, 10.634, 13.121], [6.003, 9.349, 15.535], [5.858, 0.848, 13.606], [8.407, 9.292, 15.606], [9.688, 8.91, 11.932], [1.706, 10.166, 9.232], [9.814, 3.189, 20.079], [8.223, 2.45, 14.9], [7.86, 4.115, 15.685], [9.739, 11.5, 18.275], [7.38, 3.391, 20.568], [1.251, 7.153, 16.569], [8.553, 3.348, 17.246], [3.658, 8.043, 15.58], [4.335, 1.393, 15.401], [2.196, 5.042, 18.533], [4.028, 2.91, 16.42], [1.907, 8.729, 15.821], [7.835, 10.852, 16.444], [5.852, 10.363, 17.853]]}, "run_times": ["melt and quench of 2 cells with the learned potential PET-MAD, 64 runs (167 atoms): 2,096 to 5,328 s each on 4 vCPUs (AMD EPYC, Intel Xeon).", "r²SCAN relaxation, 128 runs (167 atoms): 142 to 1,165 s each on 16 vCPUs (AMD EPYC, Intel Xeon).", "HSE06 single point, 4 runs (167 atoms): 651 to 1,505 s each on 16 vCPUs (AMD EPYC, Intel Xeon)."]}